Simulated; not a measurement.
{"title": "Selective deposition: Ru(EtCp)₂ [bis(ethylcyclopentadienyl)ruthenium] on a layer of the inhibitor BuSH [butanethiol] on amorphous MoO₃ with 4.1 OH per nm² (a model of molybdenum's native oxide)", "layer": {"each_molecule_binds_by": "BuSH + OH* → C₄H₉S* + H₂O", "molecules_in_the_full_cell": 6, "molecules_per_nm2": 4.1, "note": "The layer is taken as given here, whether or not it would form and last at a process's temperature."}, "notation": "A star marks what is bound to the surface, and an inhibitor's group is written as its formula in square brackets.", "series": [{"series": "Selective deposition: Ru(EtCp)₂ [bis(ethylcyclopentadienyl)ruthenium] on a layer of BuSH [butanethiol] on each surface", "what_changes": "the surface"}, {"series": "Selective deposition: each precursor on a layer of BuSH [butanethiol] on amorphous MoO₃ with 4.1 OH per nm² (a model of molybdenum's native oxide)", "what_changes": "the precursor"}, {"series": "Selective deposition: Ru(EtCp)₂ [bis(ethylcyclopentadienyl)ruthenium] on a layer of each inhibitor on amorphous MoO₃ with 4.1 OH per nm² (a model of molybdenum's native oxide)", "what_changes": "the inhibitor"}], "method": {"slab": "The slab is a free film of fixed area, which a learned potential quenched from the melt, gave three split water molecules on top, and annealed. r²SCAN+rVV10 then relaxed it, and found no lower form in three anneals of 2 ps from 600 K. Its lower part is held, and its back is bare. Learned potentials proposed the layer's packing. For this record DFT relaxed all but the 43 held atoms of the slab's 177 (Mo₂₄C₂₄H₅₄S₆O₆₉), in a periodic cell of 13.00 by 13.00 Å at 120° (1.46 nm²) that is 32.5 Å high. Those atoms and that height are the full layer's.", "dft": "Plane-wave PAW DFT, with a cutoff of 540 eV (around which the plane waves fade out), the Γ point alone, Gaussian smearing of 0.01 eV and a dipole correction. Each gas is one molecule in a box, at the same cutoff. Structures were converged on r²SCAN+rVV10's own forces, to 0.05 eV/Å, or at worst 0.1, unless a doubt says otherwise, by our optimiser, in which a learned potential only chooses the next point. Each energy is then a single point with a search for lower electronic states, magnetic ones included. The values in HSE06-D3(BJ), optB88-vdW and rev-vdW-DF2 are such single points on r²SCAN+rVV10's structures, and not those methods' own minima or saddles.", "search": "The structures were proposed by the potential PET-MAD (PET-MAD-S 1.6, learned from r²SCAN without spin), with D3(BJ) added. For binding, the whole precursor was dropped on the layer from up to 26 starts, and the lowest were briefly annealed with the layer. A reaction's own start counts as bound too, unless the potential's way in to it has a hump that would hinder it. A lower start behind such a hump is noted, or listed as a reaction if it binds by over 1.8 eV. Each search's energies count from the lowest, in DFT, of a few forms of the layer alone, among them any lower one that it had itself made. These reactions were searched, unless a note says otherwise: the sort that is fastest on the clean face and up to two others, at the roomiest places that the layer leaves, and the likeliest of a few sorts of attack on the inhibitor. For each, the precursor was lowered into the layer from up to 26 starts, held with its bonds half made, and annealed. The lowest structures were climbed to saddles, or scanned along those bonds. Where the top was low, the precursor was also drawn back out by stages, to look for a higher point on its way in. DFT then converged the best path's top and its products, but didn't follow the path between them. A saddle has a negative curvature in DFT along the reacting bonds, and may have soft unstable motions besides. Where none was reached, the top is a structure that springs held, without the springs' energy, which can lie above or below the true saddle. Where the way in has a top too, the values are for the one whose free energy at 500 K is estimated to be higher, and each rate takes whichever is higher by its own method and temperature. A second learned potential also annealed some of the best structures, and its structure is used where DFT found that clearly lower. A lower pose or path, or another reaction altogether, may exist.", "warnings": "The optimiser's points go through the program's interface for dynamics, which can warn of a trajectory's energy whenever the search jumps to an unrelated structure. A real change of electronic state at a given structure shows against its single point, and is then listed as a doubt.", "states": "All of these are r²SCAN+rVV10's, unless a key names another method. An atom's number is its place in the cell, and a bonded neighbour is any atom within about 1.3 times the sum of the covalent radii, which at a saddle can be a mere contact. Energies count from the surface before the step, with any arriving gas far away. Atoms' moments are Hirshfeld's. A slab's gap and edges are those of the whole thin slab at its k-points, surface states and underside included, so they aren't the material's own. The dipole is the whole cell's, and is positive where its positive end is on top. The room above a site is the mean distance to the inhibitors' nearest heavy atom from points 1.5, 3 and 4.5 Å above it, each counted up to 6 Å. Positions are those of the precursor and the atoms that hold it, with the vacuum along +z.", "rates": "Rates are by transition-state theory, from each named method's energies on r²SCAN+rVV10's structures, with a value for each temperature. The spread is the range of the methods' logarithms. rev-vdW-DF2 and optB88-vdW are close kin, so their agreement shows little. Gases are ideal, with their translation, rigid rotation, symmetry number and spin. Calculated vibrations are r²SCAN+rVV10's harmonic ones, of the whole molecule and of the surface's light atoms that it engages. A small imaginary one counts as real, and any under 50 cm⁻¹ is raised to that. Estimated vibrations come from a rule of ours, which turns a gas's rigid motions into soft vibrations and is fitted to calculated ones, so their prefactors are only typical ones. On 919 calculated states, most of them outside that fit, it misses the free energy's thermal part by 12% on average (about 13-fold in a rate at 280 °C), and by far more with bulky ligands, so it's shifted to match a like calculated state where there is one. For a bulky precursor that is bonded or reacting on an insulator's layer, that shift instead comes from fits of ours to how tightly its structure is held, made on about 4,000 calculated states. With each face left out in turn, they miss those states' thermal part by 5% on average (about threefold in a rate at 250 °C). They're less sure in the most crowded states, and at a top that is no saddle. Every site is taken to cover 0.2 nm², to match the calculated one, to ignore its neighbours and to trap each molecule that strikes it while it's empty. Desorption follows from that by detailed balance. “At once” marks a constant over kT/h, about 10¹³ s⁻¹, where this theory fails and no spread is given. A reaction's rate is how fast an unreacted site is converted for good, if that were its only reaction. A product can fall back until its by-product leaves, or until a further step uses it up, which is assumed to take a second. Only the time that a site spends unreacted is counted, so a rate can exceed that step's. The rate includes the wait for a molecule, so it can't exceed the collisions, and methods that all reach that limit may still differ on the barrier. Tunnelling, other conformers and a weakly bound molecule's free gliding are left out, so the spread isn't the whole error. These are single steps on an ideal face, and not rates of growth."}, "known_errors": ["This method's transition states missed our check against measurements: r²SCAN+rVV10 put 18 of 19, mostly of small molecules on silicon and metals, lower against the gas than experiments do, and was off by 0.38 eV on average (76% of their mean size, or 3.7 decades in a rate at 250 °C), and rev-vdW-DF2 by 0.30 eV (59%). A second check judged r²SCAN+rVV10's mean errors by pass marks that we fixed beforehand. Its measurements are mostly of small molecules, and its desorptions mostly of weakly bound ones, near 200 K. The 55 free-energy barriers to desorption from metals were 22% off, mostly too high, which passes, but is no better than guessing one value for all (rev-vdW-DF2 was 30% off, mostly too low, and misses). Without Au and Ag r²SCAN+rVV10's error is 32%, which would miss. The 31 on bare oxides and graphite were 18% off, which passes (rev-vdW-DF2 was 29% off, and misses). The 20 prefactors of desorption were 1.5 decades off, mostly too high, which only just passes, but is no better than guessing one value for all. The 16 free-energy barriers to a first reaction on metals were 26% off, mostly too low, which misses (rev-vdW-DF2 was 26% off, mostly too low, and misses). The 14 free-energy barriers to a layer's decomposition on metals were 51% off, mostly too high, which misses, and is no better than guessing one value for all (rev-vdW-DF2 was 50% off, and misses). The worst was four times too high, in a perfect layer that left its fragments no free site, and 3 more layers gave no value. The 10 chances that a precursor reacts at a collision were 4.2 decades off, too high in 8, which misses, and is no better than guessing one value for all (rev-vdW-DF2 was 4.0 decades off, too high in 8, and misses). About half of those references are our estimates from the dose that saturates a face, whereas the calculation is for its best site. The 12 chances that H₂ or CH₄ reacts at a collision with a metal were 1.6 decades off, too high in 12, which passes (rev-vdW-DF2 was 1.0 decades off, too high in 10, and passes). The 43 full layers' densities were 27% off, which misses. On metals the outcome was right for 42 of 43 molecules that react on heating, and 18 of 27 that leave whole, which misses. Another 5 of its slowest cases hadn't ended. No rate was checked for a precursor of Mo, Ru or Hf, on a native oxide, or for any precursor on a layer.", "The layer is one packing in a small periodic cell, on an ideal slab, and a missing molecule repeats in every cell. A real layer has a range of gaps, and boundaries and dirt, and can spread aside to make room. A co-reactant can also change it, as by hydrolysing a silane's remaining ligands. So these numbers don't say whether a real film grows. No barrier in a layer has been checked against a measurement.", "Forty cases on layers were searched again, from another seed and with twice the effort. In r²SCAN+rVV10, 76 bound states moved by 0.06 eV on average (5% of the binding), and three were lower by 0.2 to 0.9 eV. 126 reactions' tops moved by 0.15 eV (13% of their mean distance from the gas's level): 12 were lower by 0.2 to 1.3 eV, and 14 higher by 0.2 to 1.0. So the fastest rate at 250 °C moved over a hundredfold on 17 of 75 faces. Both searches share their potentials and their rules for sites, and can miss the same path.", "Outside the rates, energies are electronic ones, extrapolated to no smearing, with no zero-point, thermal or entropy terms and no spin–orbit coupling. They hold for this slab and coverage, and the slab's size wasn't varied for this case.", "These are calculated steps on ideal slabs, and no forecast of whether or where a film grows, even where the methods agree. A rule that we built on such steps called 22 of 50 published cases of selective deposition rightly (44%), where always saying “no selectivity” gets 25."], "doubts": ["This is one patch of 1.5 nm² of one glass, whose sites differ from each other and from other patches'. It has a hollow about 5 Å deep. All of its Mo is Mo(VI), where a real native oxide has lower oxides and the metal beneath it, which can take or give electrons."], "on_the_full_layer": {"doubts": ["Some of these results are doubtful; see the notes after them."], "the_layer_alone": {"room_above_the_roomiest_site_Å": 3.3, "gap_eV": {"r²SCAN+rVV10": 1.14, "HSE06-D3(BJ)": 1.7}, "band_edges_from_the_vacuum_eV": {"r²SCAN+rVV10": {"highest_filled": -5.7, "lowest_empty": -4.56}, "HSE06-D3(BJ)": {"highest_filled": -6.11, "lowest_empty": -4.41}}, "dipole_e_Å": 1.71}, "binding": {"value": {"quantity": "adsorption energy of the whole precursor, which is negative where it binds", "eV": {"r²SCAN+rVV10": -0.91, "HSE06-D3(BJ)": -0.94, "optB88-vdW": -1.21, "rev-vdW-DF2": -0.83}, "agreement": "The slab's 4 methods with dispersion agree on the sign, and span 0.38 eV, or 42% of r²SCAN+rVV10's value."}, "held_by": "no bond or hydrogen bond, going by distances", "shortest_distances_Å": {"its H to an inhibitor's H": 2.14}, "height_of_its_Ru_above_the_undisturbed_layer's_highest_heavy_atom_Å": 0.4, "bader_charge_of_the_bound_molecule_e": 0.01, "notes": ["HSE06-D3(BJ)'s values are less sure, since the program warned of the bound precursor and the layer alone (dispersion reference change)."]}, "reactions": [{"sort": "scission of one of its C–H bonds", "equation": "Ru(EtCp)₂ → C₁₄H₁₇Ru* + H*, by C–H scission"}, {"sort": "an attack at the S that anchors the inhibitor, with a ligand going to the face's Mo", "equation": "[C₄H₉S]* + Ru(EtCp)₂ → EtCp* + [C₄H₉S]Ru(EtCp)", "outcome": "Its products didn't keep their bonds as DFT relaxed them."}], "not_searched": ["The layer leaves no site for exchange of its EtCp with the face's O–H."], "rates": {"celsius": [150, 250, 350], "gas_pressure_Pa": 10, "log10_collisions_with_a_site_per_second": [4.2, 4.1, 4.1], "the_whole_molecule": {"vibrations": "estimated", "entropy_of_adsorption_J_per_mol_K_at_250_C_and_1_bar": -198, "desorption": {"log10_prefactor_per_second_at_250_C": 18.2, "arrhenius_activation_energy_eV_at_250_C": {"r²SCAN+rVV10": 0.8, "rev-vdW-DF2": 0.72, "optB88-vdW": 1.1, "HSE06-D3(BJ)": 0.83}, "log10_rate_constant_per_second": {"r²SCAN+rVV10": [8.7, 10.5, 11.8], "rev-vdW-DF2": [9.7, 11.3, 12.4], "optB88-vdW": [5.2, 7.7, 9.4], "HSE06-D3(BJ)": [8.3, 10.2, 11.5], "spread": [4.5, 3.6, 3.0]}}, "log10_share_of_sites_taken_if_it_did_not_react": {"r²SCAN+rVV10": [-4.5, -6.4, -7.7], "rev-vdW-DF2": [-5.5, -7.2, -8.3], "optB88-vdW": [-1.0, -3.5, -5.3], "HSE06-D3(BJ)": [-4.1, -6.1, -7.4], "spread": [4.5, 3.7, 3.0]}}, "reactions": [{"equation": "Ru(EtCp)₂ → C₁₄H₁₇Ru* + H*, by C–H scission"}]}, "notes_on_the_results": {"doubts": ["D3's coefficients for Mo switch near these structures, by a step of about 0.18 eV for each such atom, so HSE06-D3(BJ)'s values are less sure."]}}, "on_the_layer_with_one_molecule_missing": {"doubts": ["Some of these results are doubtful; see the notes after them."], "the_layer_alone": {"room_above_the_roomiest_site_Å": 3.8, "gap_eV": {"r²SCAN+rVV10": 1.16, "HSE06-D3(BJ)": 1.72}, "band_edges_from_the_vacuum_eV": {"r²SCAN+rVV10": {"highest_filled": -5.96, "lowest_empty": -4.8}, "HSE06-D3(BJ)": {"highest_filled": -6.38, "lowest_empty": -4.66}}, "dipole_e_Å": 1.56}, "binding": {"value": {"quantity": "adsorption energy of the whole precursor, which is negative where it binds", "eV": {"r²SCAN+rVV10": -0.99, "HSE06-D3(BJ)": -0.83, "optB88-vdW": -1.38, "rev-vdW-DF2": -0.89}, "agreement": "The slab's 4 methods with dispersion agree on the sign, and span 0.55 eV, or 56% of r²SCAN+rVV10's value."}, "held_by": "no bond or hydrogen bond, going by distances", "shortest_distances_Å": {"its C to an inhibitor's H": 2.53}, "height_of_its_Ru_above_the_undisturbed_layer's_highest_heavy_atom_Å": -1.4, "bader_charge_of_the_bound_molecule_e": 0.16, "notes": ["HSE06-D3(BJ)'s values are less sure, since the program warned of the bound precursor and the layer alone (dispersion reference change)."]}, "reactions": [{"sort": "exchange of its EtCp with the face's O–H", "equation": "O–H* + Ru(EtCp)₂ → O–Ru(EtCp)* + EtCpH"}, {"sort": "scission of one of its C–H bonds", "equation": "Ru(EtCp)₂ → C₁₄H₁₇Ru* + H*, by C–H scission, and then H₂O leaves to the gas", "outcome": "DFT converged a saddle, which in the learned potential leads from the whole precursor to the products. On the way in between the inhibitors, the potential found no hump that lay above both its own top of the reaction and a level 1.1 eV under the gas. The H₂O was then taken away and the rest relaxed by DFT. Any bond that it had to the surface was also stretched in a few steps, which met no clearly higher top.", "values": [{"quantity": "energy of the saddle, from the layer and the gas apart", "eV": {"r²SCAN+rVV10": 0.95, "HSE06-D3(BJ)": 1.19, "optB88-vdW": 0.67, "rev-vdW-DF2": 1.06}, "agreement": "The slab's 4 methods with dispersion agree on the sign, and span 0.52 eV, or 55% of r²SCAN+rVV10's value."}, {"quantity": "barrier, from the bound precursor to the saddle", "eV": {"r²SCAN+rVV10": 1.95, "HSE06-D3(BJ)": 2.03, "optB88-vdW": 2.05, "rev-vdW-DF2": 1.95}, "agreement": "The slab's 4 methods with dispersion span 0.10 eV, or 5% of r²SCAN+rVV10's value."}, {"quantity": "that top less the same reaction's on the clean face, each from its own reactants apart, in its own cell and at its own best site, which needn't be the same one", "eV": {"r²SCAN+rVV10": 0.9, "HSE06-D3(BJ)": 1.2, "optB88-vdW": 0.79, "rev-vdW-DF2": 0.8}, "agreement": "The slab's 4 methods with dispersion agree on the sign, and span 0.41 eV, or 46% of r²SCAN+rVV10's value."}, {"quantity": "reaction energy with all the products on the surface, from the layer and the gas apart", "eV": {"r²SCAN+rVV10": -0.03, "HSE06-D3(BJ)": -0.04, "optB88-vdW": -0.27, "rev-vdW-DF2": 0.13}, "agreement": "The slab's 4 methods with dispersion disagree on the sign, and span 0.40 eV."}, {"quantity": "reaction energy with its last product in the gas, from the layer and the gas apart", "eV": {"r²SCAN+rVV10": 1.72, "HSE06-D3(BJ)": 1.5, "optB88-vdW": 1.27, "rev-vdW-DF2": 1.61}, "agreement": "The slab's 4 methods with dispersion agree on the sign, and span 0.45 eV, or 26% of r²SCAN+rVV10's value."}], "notes": ["HSE06-D3(BJ)'s values are less sure, since the program warned of the reaction's top, the products on the surface, the surface without what leaves and the layer alone (dispersion reference change).", "In HSE06-D3(BJ) the atoms' moments differ much from r²SCAN+rVV10's in the products on the surface and the surface without what leaves."], "states": [{"state": "the reaction's top", "energy_eV": 0.95, "lengths_Å": {"H190–O77": 1.33, "C183–O13": 1.31, "C183–H190": 2.3}, "height_of_its_Ru_above_the_undisturbed_layer's_highest_heavy_atom_Å": -2.2, "other_changes_among_the_surface's_own_bonds": "O25–Mo40 parted", "bonded_neighbours_Å": {"O13": "C183 1.31, Mo16 1.94", "O77": "H95 0.99, Mo55 2.27, Mo16 2.28", "C183": "O13 1.31, C189 1.43, C184 1.45, Ru166 2.31", "H190": "none"}, "bader_charges_e": {"O13": -1.19, "O77": -1.2, "C183": 0.65, "H190": 0.31}, "moments_muB": {"cell": 0.0, "Mo16": 0.18, "Mo44": -0.17}, "gap_eV": {"r²SCAN+rVV10": 0.46, "HSE06-D3(BJ)": 1.03}, "dipole_e_Å": 2.25}, {"state": "the products on the surface", "energy_eV": -0.03, "lengths_Å": {"H190–O77": 0.97, "C183–O13": 1.34, "C183–H190": 3.14}, "height_of_its_Ru_above_the_undisturbed_layer's_highest_heavy_atom_Å": -1.6, "other_changes_among_the_surface's_own_bonds": "O25–Mo40 parted", "bonded_neighbours_Å": {"O13": "C183 1.34, Mo16 1.90", "O77": "H190 0.97, H95 1.06, Mo55 2.32, Mo16 2.34", "C183": "O13 1.34, C189 1.43, C184 1.44, Ru166 2.29", "H190": "O77 0.97"}, "bader_charges_e": {"O13": -1.17, "O77": -1.24, "C183": 0.55, "H190": 0.61}, "gap_eV": {"r²SCAN+rVV10": 0.46, "HSE06-D3(BJ)": 1.04}, "dipole_e_Å": 1.83}, {"state": "the surface without what leaves", "energy_eV": 1.72, "lengths_Å": {"C183–O13": 1.34}, "height_of_its_Ru_above_the_undisturbed_layer's_highest_heavy_atom_Å": -1.4, "other_changes_among_the_surface's_own_bonds": "O25–Mo40 parted", "bonded_neighbours_Å": {"O13": "C183 1.34, Mo16 1.87", "C183": "O13 1.34, C189 1.43, C184 1.44, Ru166 2.26"}, "bader_charges_e": {"O13": -1.15, "C183": 0.53}, "gap_eV": {"r²SCAN+rVV10": 0.56, "HSE06-D3(BJ)": 1.06}, "dipole_e_Å": 1.91}]}, {"sort": "an attack at the S that anchors the inhibitor, with a ligand going to the face's Mo", "equation": "[C₄H₉S]* + Ru(EtCp)₂ → EtCp* + [C₄H₉S]Ru(EtCp)", "outcome": "Its products didn't keep their bonds as DFT relaxed them."}], "rates": {"celsius": [150, 250, 350], "gas_pressure_Pa": 10, "log10_collisions_with_a_site_per_second": [4.2, 4.1, 4.1], "the_whole_molecule": {"vibrations": "estimated", "entropy_of_adsorption_J_per_mol_K_at_250_C_and_1_bar": -198, "desorption": {"log10_prefactor_per_second_at_250_C": 18.2, "arrhenius_activation_energy_eV_at_250_C": {"r²SCAN+rVV10": 0.88, "rev-vdW-DF2": 0.78, "optB88-vdW": 1.26, "HSE06-D3(BJ)": 0.72}, "log10_rate_constant_per_second": {"r²SCAN+rVV10": [7.7, 9.8, 11.1], "rev-vdW-DF2": [9.0, 10.8, 12.0], "optB88-vdW": [3.2, 6.1, 8.0], "HSE06-D3(BJ)": [9.6, 11.3, 12.4], "spread": [6.4, 5.2, 4.4]}}, "log10_share_of_sites_taken_if_it_did_not_react": {"r²SCAN+rVV10": [-3.5, -5.6, -7.0], "rev-vdW-DF2": [-4.8, -6.6, -7.9], "optB88-vdW": [0.0, -1.9, -3.9], "HSE06-D3(BJ)": [-5.5, -7.2, -8.3], "spread": [5.5, 5.3, 4.4]}}, "reactions": [{"equation": "O–H* + Ru(EtCp)₂ → O–Ru(EtCp)* + EtCpH"}, {"equation": "Ru(EtCp)₂ → C₁₄H₁₇Ru* + H*, by C–H scission, and then H₂O leaves to the gas", "note": "By r²SCAN+rVV10 at 150 °C its product mostly falls back, so its rate rests on the assumed further step, and would be higher if that is quicker.", "vibrations": "calculated and estimated", "over_its_transition_state_from_the_bound_molecule": {"log10_prefactor_per_second_at_250_C": 11.2, "log10_rate_constant_per_second": {"r²SCAN+rVV10": [-11.0, -6.8, -3.9], "rev-vdW-DF2": [-11.0, -6.8, -3.9], "optB88-vdW": [-12.2, -7.8, -4.7], "HSE06-D3(BJ)": [-12.0, -7.6, -4.6], "spread": [1.2, 1.0, 0.8]}}, "log10_rate_per_site_per_second_if_it_were_the_only_reaction": {"r²SCAN+rVV10": [-15.1, -14.3, -11.9], "rev-vdW-DF2": [-16.7, -13.7, -11.8], "optB88-vdW": [-13.2, -10.3, -8.8], "HSE06-D3(BJ)": [-17.5, -14.7, -12.9], "spread": [4.3, 4.4, 4.1]}}]}, "notes_on_the_results": {"doubts": ["D3's coefficients for Mo switch near these structures, by a step of about 0.18 eV for each such atom, so HSE06-D3(BJ)'s values are less sure."]}}, "run_times": ["annealing of the layer with the learned potential PET-MAD and D3(BJ), 2 runs (165 to 177 atoms): 552 to 1,157 s each on 16 vCPUs (AMD EPYC).", "search for the precursor's poses on the layer with the learned potential PET-MAD and D3(BJ), 2 runs (198 to 210 atoms): 857 to 982 s each on 16 vCPUs (Intel Xeon).", "search for the precursor's reaction in the layer with the learned potential PET-MAD and D3(BJ), 5 runs (198 to 210 atoms): 2,627 to 5,048 s each on 16 vCPUs (AMD EPYC, Intel Xeon).", "r²SCAN+rVV10 relaxation of a molecule in the DFT code, with the learned potential PET-MAD choosing the steps, 2 runs (33 atoms): 48 to 336 s each on 16 vCPUs (AMD EPYC).", "r²SCAN+rVV10 single point of a molecule in the DFT code, with a search for lower electronic states (33 atoms): 36 s on 16 vCPUs (AMD EPYC).", "r²SCAN+rVV10 relaxation, with the learned potential PET-MAD choosing the steps, 29 runs (165 to 210 atoms): 30 to 6,755 s each on 16 vCPUs (AMD EPYC, Intel Xeon).", "anneals by molecular dynamics, and relaxations with a learned potential, and not DFT, 6 runs (198 to 210 atoms): 127 to 194 s each on one shared H100.", "r²SCAN+rVV10 single point, with a search for lower electronic states, 18 runs (165 to 210 atoms): 249 to 1,386 s each on 16 vCPUs (AMD EPYC, Intel Xeon).", "r²SCAN+rVV10 search for a saddle in the DFT code, with the learned potential PET-MAD choosing the steps, 8 runs (198 to 210 atoms): 491 to 9,719 s each on 16 vCPUs (AMD EPYC, Intel Xeon).", "rev-vdW-DF2 single point, with a search for lower electronic states, 3 runs (165 to 195 atoms): 85 to 645 s each on 16 vCPUs (Intel Xeon).", "optB88-vdW single point, with a search for lower electronic states, 3 runs (165 to 195 atoms): 111 to 655 s each on 16 vCPUs (AMD EPYC, Intel Xeon).", "HSE06-D3(BJ) single point, with a search for lower electronic states, 3 runs (165 to 195 atoms): 617 to 3,158 s each on 16 vCPUs (AMD EPYC, Intel Xeon).", "rev-vdW-DF2 single point of a molecule in the DFT code, with a search for lower electronic states (33 atoms): 32 s on 16 vCPUs (AMD EPYC).", "optB88-vdW single point of a molecule in the DFT code, with a search for lower electronic states (33 atoms): 22 s on 16 vCPUs (AMD EPYC).", "HSE06-D3(BJ) single point of a molecule in the DFT code, with a search for lower electronic states (33 atoms): 10 s on one H200.", "rev-vdW-DF2 single points on 3 structures in the DFT code, with a search for lower electronic states (210 atoms): 941 s on 16 vCPUs (Intel Xeon).", "optB88-vdW single points on 3 structures in the DFT code, with a search for lower electronic states (210 atoms): 1,933 s on 16 vCPUs (Intel Xeon).", "HSE06-D3(BJ) single points on 3 structures in the DFT code, with a search for lower electronic states (210 atoms): 4,130 s on 16 vCPUs (Intel Xeon).", "r²SCAN+rVV10 relaxation of a molecule in the DFT code, with the learned potential PET-MAD choosing the steps, 2 runs (3 to 17 atoms): 23 to 26 s each on 8 vCPUs (AMD EPYC, Intel Xeon).", "r²SCAN+rVV10 single point of a molecule in the DFT code, with a search for lower electronic states, 2 runs (3 to 17 atoms): 30 to 52 s each on 8 vCPUs (AMD EPYC, Intel Xeon).", "r²SCAN+rVV10 held relaxation, with the learned potential PET-MAD choosing the steps, 18 runs (198 atoms): 272 to 1,514 s each on 16 vCPUs (AMD EPYC, Intel Xeon).", "rev-vdW-DF2 single point of a molecule in the DFT code, with a search for lower electronic states, 2 runs (3 to 17 atoms): 20 to 24 s each on 8 vCPUs (AMD EPYC, Intel Xeon).", "optB88-vdW single point of a molecule in the DFT code, with a search for lower electronic states, 2 runs (3 to 17 atoms): 18 to 22 s each on 8 vCPUs (AMD EPYC, Intel Xeon).", "HSE06-D3(BJ) single point of a molecule in the DFT code, with a search for lower electronic states, 2 runs (3 to 17 atoms): 19 to 34 s each on 8 vCPUs (AMD EPYC, Intel Xeon).", "rev-vdW-DF2 single points on 6 structures in the DFT code, with a search for lower electronic states (198 atoms): 2,777 s on 16 vCPUs (Intel Xeon).", "optB88-vdW single points on 6 structures in the DFT code, with a search for lower electronic states (198 atoms): 2,579 s on 16 vCPUs (Intel Xeon).", "HSE06-D3(BJ) single points on 6 structures in the DFT code, with a search for lower electronic states (198 atoms): 16,318 s on 16 vCPUs (Intel Xeon).", "r²SCAN+rVV10 force constants by finite differences in the DFT code, 5 runs (33 to 198 atoms): 467 to 3,640 s each on 16 vCPUs (AMD EPYC, Intel Xeon)."]}